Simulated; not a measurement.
{"formula": "YPt8Sb2", "space_group": "C2/m", "property": "orbital make-up of the electronic states", "method": {"name": "r²SCAN, with Löwdin's projections of the states", "program": "our DFT code", "known_error": "In our tests on 61 crystals, our DFT code and VASP agreed within 0.05 eV on a centre and 1 point on a share nine times in ten, but another choice of orbitals often changes a share by 10 to 60% of itself, and typically moves a centre by 0.1 eV, or by 0.3 for an early metal's d and 0.7 for a metal's p."}, "notes": ["Our DFT code projects the states on free atoms' orbitals, made orthogonal by Löwdin's method, and our own script averages over energy, so counts and shares are approximate.", "A shell's centre is the mean energy of the middle 80% of its filled states, over all its element's atoms, and its marks are the means around their 10% and 90% points. Its count includes its share of the bonds, so a formally empty shell has one too.", "Energies are from the Fermi level, and states are counted down to −12 eV, or −17 for Y 4d, Sb 5s and Sb 5p. A shell may have gaps between its marks, so its centre is a mean and needn't be a level. Weight in a distant band can pull a mark far out, and the centre too.", "Densities of states are of both spins, and are converged to about 5%, except beside narrow peaks and in dips. Those at the Fermi level are averaged over about 0.1 eV, so beside a steep edge they take in its tail.", "The rest of the states lies in shells that aren't named, such as most elements' outer s, or in no orbital, as between the atoms. Most metals' empty p shells aren't projected on, so their neighbours' counts and shares take in part of that weight.", "The d shell of Y is wide enough to take in part of the neighbours' states, so its weight in the filled states and at the Fermi level can be too high.", "These states are calculated without spin–orbit coupling, which would split Pt 5d and Sb 5p."], "structure": {"cell": {"a": 13.393, "b": 4.19, "c": 9.299, "beta": 129.44}, "sites": [["Y", "2a", 0, 0, 0], ["Pt", "4i", 0.0731, 0, 0.4234], ["Pt", "4i", 0.2546, 0, 0.8863], ["Pt", "4i", 0.2859, 0, 0.3375], ["Pt", "4i", 0.3514, 0, 0.6941], ["Sb", "4i", 0.4263, 0, 0.2376]], "relaxed_in": "r²SCAN", "starting_structure": "a calculated one from the Open Quantum Materials Database"}, "values": {"filled_shells": {"Y 4d": {"electrons_per_atom": 1.9, "centre_eV": -3.22, "lower_mark_eV": -6.5, "upper_mark_eV": -1.0}, "Pt 5d": {"electrons_per_atom": 9.0, "centre_eV": -3.42, "lower_mark_eV": -5.8, "upper_mark_eV": -1.2}, "Sb 5s": {"electrons_per_atom": 1.5, "centre_eV": -10.78, "lower_mark_eV": -12.0, "upper_mark_eV": -3.5}, "Sb 5p": {"electrons_per_atom": 3.2, "centre_eV": -5.11, "lower_mark_eV": -7.3, "upper_mark_eV": -1.4}}, "states_at_the_fermi_level_per_eV_per_atom": 0.49, "mean_states_per_eV_per_atom_in_ranges_from_the_fermi_level": {"−1.5 to 0 eV": 0.68, "−0.3 to 0 eV": 0.51, "0 to 0.3 eV": 0.42, "0 to 1.5 eV": 0.42}, "shares_at_the_fermi_level_percent": {"Pt 5d": 71, "Sb 5p": 11, "Y 4d": 4, "Sb 5s": 2, "the rest": 12}, "states_at_the_fermi_level_per_eV_per_atom_of_its_element": {"Y 4d": 0.19, "Pt 5d": 0.47, "Sb 5s": 0.063, "Sb 5p": 0.28}}, "ground_state": {"method": "r²SCAN", "program": "our DFT code", "energy_above_hull_meV_per_atom": 83, "magnetic_order": "none"}, "notes_on_the_results": {"notes": ["Within 1.5 eV of the Fermi level the density of states, per eV and atom and averaged over about 0.1 eV, is highest (1.12) at the lower end of that range. Within 1.5 eV of the Fermi level it is lowest (0.37) at +1.40 eV."]}, "run_times": {"this_property": ["Our DFT code, r²SCAN single point with density of states (11 atoms, 9×9×9 k-mesh, 17×17×17 k-mesh for the density of states): 5.1 min on 16 vCPUs (Intel Xeon)."]}}